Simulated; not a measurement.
{"formula": "BiSF", "space_group": "P6_3/mmc", "property": "orbital make-up of the electronic states", "method": {"name": "r²SCAN, with Löwdin's projections of the states", "program": "our DFT code", "known_error": "In our tests on 61 crystals, our DFT code and VASP agreed within 0.05 eV on a centre and 1 point on a share nine times in ten, but another choice of orbitals often changes a share by 10 to 60% of itself, and typically moves a centre by 0.1 eV, or by 0.3 for an early metal's d and 0.7 for a metal's p."}, "notes": ["Our DFT code projects the states on free atoms' orbitals, made orthogonal by Löwdin's method, and our own script averages over energy, so counts and shares are approximate.", "A shell's centre is the mean energy of the middle 80% of its filled states, over all its element's atoms, and its marks are the means around their 10% and 90% points. Its count includes its share of the bonds, so a formally empty shell has one too.", "What a shell has below the lowest energy that is counted, as in the 2s bands of N, O and F, is left out, so its count can be short.", "Energies are from the valence-band top, and states are counted down to −12 eV, or −17 for Bi 6s. A shell may have gaps between its marks, so its centre is a mean and needn't be a level. Weight in a distant band can pull a mark far out, and the centre too.", "The shares of the highest filled and the lowest empty state are means over any states that are degenerate with them. Those within 0.3 eV can differ, since a flatter band nearby can outweigh that state.", "The rest of the states lies in shells that aren't named, such as most elements' outer s, or in no orbital, as between the atoms.", "These states are calculated without spin–orbit coupling, which would split Bi 6p.", "The remaining notes are on the crystal's structure and ground state.", "Without spin–orbit coupling, the gap in r²SCAN of a compound of Pb, Bi or Po can be far wider than the real one, as it is in PbTe and Bi₂Te₃.", "With spin–orbit coupling a gap in r²SCAN is usually too narrow, so it needn't be nearer the real one than the gap without."], "structure": {"cell": {"a": 4.189, "c": 17.133}, "sites": [["Bi", "2a", 0, 0, 0], ["Bi", "2c", "1/3", "2/3", 0.25], ["S", "4f", "1/3", "2/3", 0.0865], ["F", "2b", 0, 0, 0.25], ["F", "2d", "1/3", "2/3", 0.75]], "relaxed_in": "r²SCAN", "starting_structure": "a calculated one, made by putting other elements into a structure from the Materials Project or the Crystallography Open Database and relaxing it with the learned potential PET-OMat"}, "values": {"filled_shells": {"Bi 6s": {"electrons_per_atom": 1.9, "centre_eV": -9.48, "lower_mark_eV": -12.7, "upper_mark_eV": -1.9}, "Bi 6p": {"electrons_per_atom": 1.5, "centre_eV": -3.65, "lower_mark_eV": -6.3, "upper_mark_eV": -1.8}, "S 3p": {"electrons_per_atom": 4.7, "centre_eV": -1.93, "lower_mark_eV": -4.4, "upper_mark_eV": -0.4}, "F 2p": {"electrons_per_atom": 5.6, "centre_eV": -4.32, "lower_mark_eV": -6.3, "upper_mark_eV": -3.1}}, "shares_within_0.3_eV_of_the_valence_band_top_percent": {"S 3p": 82, "Bi 6s": 13, "Bi 6p": 2, "F 2p": 1, "the rest": 2}, "shares_within_0.3_eV_of_the_conduction_band_bottom_percent": {"Bi 6p": 76, "S 3p": 8, "the rest": 16}, "shares_of_the_highest_filled_state_percent": {"S 3p": 84, "Bi 6s": 14, "F 2p": 1, "the rest": 1}, "shares_of_the_lowest_empty_state_percent": {"Bi 6p": 80, "S 3p": 3, "the rest": 17}}, "ground_state": {"method": "r²SCAN", "program": "our DFT code", "energy_above_hull_meV_per_atom": 37, "magnetic_order": "none"}, "run_times": {"this_property": ["Our DFT code, r²SCAN single point with density of states (12 atoms, 147 k-points, 900-point k-mesh for the density of states): 14 s on 16 vCPUs (AMD EPYC)."]}}